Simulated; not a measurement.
{"formula": "TiMn2Al5", "space_group": "I4/mmm", "property": "magnetic ground state among collinear orders", "method": {"name": "r²SCAN", "program": "dft", "known_error": "On metals of V to Ni other than oxides and halides in our tests, it told rightly whether a magnet has a net moment or is an antiferromagnet in 82 of 96, made strong magnets' net moments 14% too large on average, and gave moments to 13 of 22 that have no magnetic order. Its competing phases and elements may have used any of our builds. Put on one zero, their energies agreed within 0.13 meV per atom in nine of ten, but about one magnetic run in fifty ended in another state."}, "notes": ["The moments are spins alone, and a site's is that within a sphere whose radius is about 0.4 of its atom's shortest bond.", "A label such as Al2 counts that element's sites, in the structure's order.", "Moments that are too large can reverse the polarisation's sign, as they do in iron.", "In our tests r²SCAN made most magnetic metals' net moments too large, a few by over half. A weak moment can be several times too large, and even a large one may not be real."], "caution": "Some of these results are doubtful; see the notes after them.", "values": {"magnetic_order": "ferromagnetic", "kind_of_order_is_decided_in_this_method": true, "net_moment_μB_per_formula_unit": 5.56, "magnetisation_T": 0.56, "site_moments_μB": {"Mn": 2.91, "Al2": -0.06}, "spin_polarisation_at_fermi_level_percent": -48, "list_of_orders": [{"order": "parallel spins", "energy_meV_per_magnetic_atom": 0}, {"order": "spins opposed in none of the Mn–Mn pairs at 2.76 Å and all at 7.48 Å", "energy_meV_per_magnetic_atom": 14.9}, {"order": "spins opposed in 1/4 of the Mn–Mn pairs at 2.76 Å and none at 7.48 Å", "energy_meV_per_magnetic_atom": 101}, {"order": "spins opposed in 1/4 of the Mn–Mn pairs at 2.76 Å and all at 7.48 Å", "energy_meV_per_magnetic_atom": 101}, {"order": "spins opposed in all of the Mn–Mn pairs at 2.76 Å and all at 7.48 Å", "energy_meV_per_magnetic_atom": 318}]}, "structure": {"cell": {"a": 3.894, "c": 15.34}, "sites": [["Ti", "2a", 0, 0, 0], ["Mn", "4e", 0, 0, 0.2437], ["Al", "2b", 0, 0, 0.5], ["Al", "8g", 0, 0.5, 0.1342]], "relaxed_in": "r²SCAN", "starting_structure": "a calculated one from the Open Quantum Materials Database"}, "ground_state": {"method": "r²SCAN", "program": "dft", "energy_above_hull_meV_per_atom": 0}, "notes_on_the_results": {"notes": ["By their coarse meshes of k-points, the list's energies can be several meV off.", "The polarisation is averaged over about 0.1 eV, and is negative since it favours the minority spin.", "This is the lowest state found from 12 collinear starts. The list's distances and energies, per Mn, are from rougher runs with fewer k-points, on the structure relaxed from parallel spins. With the two compared states relaxed and with the full k-points, the best other state lies 16.6 meV per Mn higher. The list leaves out further states, from +154 up."]}}